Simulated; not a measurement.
{"material": "amorphous In₆₁Ga₂₉Sn₁₀ oxide", "family": "amorphous oxide semiconductors", "design": {"base": "In", "second": "Ga", "second_percent": 29, "third": "Sn", "third_percent": 10, "fourth": null, "fourth_percent": 0}, "nominal_atomic_percent": {"Ga": 11.37, "In": 23.92, "O": 60.78, "Sn": 3.92}, "method": "One cell of this glass, which learned potentials quenched from the melt and DFT then relaxed. One cell's values scatter about the glass's. Springs kept the hot anions from pairing. So fast a quench leaves more disorder than a real glass has, and the composition may really crystallise or unmix. VASP then calculated the cells in r²SCAN+rVV10 at one k-point, without spin. A cell counts as relaxed if no force is over 0.15 eV/Å. A learned potential proposes how the ions follow a strain or a field, and directions in which it slides are pinned. That can leave one cell's modulus a fifth too high. The moduli are Voigt's averages, an upper bound. Neighbours are counted within 1.32 times the cation's usual distance to its three nearest anions, and their means are over the cations. The mean bond length averages each kind of bond's median. The formation energy is from the elements' crystals and molecules, whose runs had their own cutoff and k-meshes, with no correction. The electrons' responses are plain r²SCAN's. ε∞ is from our DFT code, by perturbation theory on a 3×3×3 mesh, with the cells as VASP had relaxed them. The ions' part of κ is VASP's, with Born charges from a finite field at one k-point. The spectrum is VASP's, of independent electrons on a 3×3×3 mesh, with the empty bands raised by HSE06's shift. Tauc's line is fitted where α is 30,000 to 200,000 per cm, and no gap is given where it ends well below the cells' lowest transitions. The index is at 633 nm, from our DFT code's ε∞, with that spectrum's dispersion.", "check_against_measurements": {"summary": "Against measurements on dense films and bulk glasses of oxides and oxynitrides, this method's mean error, and its root-mean-square error in a change, were: density 1% low and 5% (45 cases); Young's modulus 18% low and 21% (29 cases); index 1% high and 3% (34 cases); dielectric constant κ 3% low and 37% (76 cases); Tauc gap 13% low and 23% (31 cases, and 1 with no value). Over amorphous materials of all sorts, they were 1% high and 2% for 50 bond lengths, and 1% high and 13% for 53 coordination numbers. No formation energy or thermal conductivity was compared. Those cases had ε∞ from VASP's finite field at one k-point, so the index and κ with our DFT code's ε∞ haven't been compared with measurements.", "properties": {"density": {"bar": "met", "least_change_taken_as_resolved": "12%"}, "Young's modulus": {"bar": "missed, with an error in a change of 21% (23% among films), against a bar of 11% and 64% for predicting no change", "least_change_taken_as_resolved": "26%"}, "refractive index": {"bar": "missed, with an error in a change of 4.1% among films, against a bar of 3.5% and 19% for predicting no change", "least_change_taken_as_resolved": "7%"}, "dielectric constant κ": {"bar": "missed, with an error in a change of 37% (45% among films), against a bar of 15% and 90% for predicting no change", "least_change_taken_as_resolved": "57%"}, "mean bond length": {"bar": "missed, with an error in a change of 2.7% among films, against a bar of 2% and 22% for predicting no change", "least_change_taken_as_resolved": "4%"}, "mean coordination number": {"bar": "missed, with an error in a change of 13% (15% among films), against a bar of 10% and 69% for predicting no change", "least_change_taken_as_resolved": "17%"}}}, "atoms_in_the_cell": {"Ga": 11, "In": 23, "O": 59, "Sn": 4}, "density_g_per_cm3": 6.302, "youngs_modulus_gpa": 108.9, "mean_coordination": 5.289, "mean_bond_length_angstrom": 2.075, "formation_energy_ev_per_atom": -1.822, "static_dielectric_constant": 13.905, "refractive_index": 2.1, "bulk_modulus_gpa": 103.49, "shear_modulus_gpa": 41.106, "electronic_dielectric_constant": 4.181, "hse06_gap_between_levels_at_gamma_ev": 2.508, "failures": [], "structure_from_the_learned_potential": {"cubic_cell_side_angstrom": 10.865, "positions_angstrom": {"Ga": [[10.199, 10.586, 0.768], [0.912, 3.793, 3.611], [6.684, 2.252, 2.773], [10.753, 4.131, 9.152], [10.156, 10.238, 5.706], [3.362, 0.999, 7.977], [5.495, 9.518, 7.029], [8.31, 10.265, 3.335], [3.691, 7.679, 1.48], [6.821, 7.292, 2.029], [8.585, 2.147, 10.448]], "In": [[3.175, 10.543, 0.125], [5.205, 2.357, 0.182], [0.974, 2.463, 6.304], [8.841, 2.441, 5.002], [1.318, 9.737, 3.064], [3.101, 1.794, 3.252], [5.075, 10.17, 3.444], [0.221, 0.684, 8.71], [1.389, 2.111, 0.596], [7.328, 7.923, 5.328], [4.357, 3.262, 5.93], [6.855, 1.514, 7.983], [5.157, 6.058, 10.143], [2.251, 6.595, 4.339], [10.611, 6.547, 7.064], [8.67, 4.203, 1.698], [4.493, 6.463, 6.637], [2.229, 9.385, 6.483], [1.345, 5.677, 1.17], [4.609, 4.788, 2.985], [7.53, 4.863, 7.384], [6.249, 9.973, 0.568], [9.381, 5.638, 4.255]], "O": [[5.049, 6.829, 2.651], [2.864, 3.003, 7.561], [6.991, 5.674, 9.264], [10.382, 1.144, 5.378], [8.045, 3.903, 3.702], [0.755, 9.371, 5.006], [10.39, 1.42, 10.838], [2.323, 4.889, 2.88], [5.748, 0.798, 2.025], [6.93, 10.232, 7.96], [8.716, 9.43, 4.941], [3.087, 10.71, 3.933], [3.288, 7.858, 5.612], [7.748, 6.849, 3.61], [3.877, 5.301, 4.958], [10.064, 10.05, 7.505], [8.582, 6.307, 6.134], [3.857, 9.954, 7.709], [9.376, 4.017, 10.51], [5.874, 9.569, 5.203], [4.261, 9.428, 1.625], [6.021, 7.766, 0.299], [3.386, 6.086, 0.598], [9.12, 7.82, 8.901], [10.86, 2.64, 8.115], [8.801, 0.981, 8.93], [2.643, 8.538, 10.568], [8.301, 10.056, 0.066], [1.742, 0.539, 7.041], [8.162, 2.211, 1.418], [7.664, 1.056, 3.913], [2.033, 7.725, 2.533], [2.25, 0.995, 9.579], [0.316, 6.487, 5.064], [4.95, 1.502, 7.081], [10.567, 3.821, 5.05], [0.022, 6.649, 10.683], [1.394, 4.022, 10.476], [10.73, 9.77, 9.993], [3.726, 6.245, 8.572], [1.32, 10.688, 1.233], [2.357, 2.947, 4.864], [5.038, 0.318, 10.203], [5.556, 4.667, 6.886], [9.469, 5.268, 8.342], [6.871, 2.544, 9.782], [10.565, 4.943, 2.485], [1.054, 2.271, 2.631], [6.089, 7.723, 7.028], [1.095, 8.028, 7.76], [7.819, 2.893, 6.739], [4.405, 3.995, 9.99], [8.127, 6.158, 1.082], [4.964, 2.754, 3.936], [3.376, 1.822, 1.164], [6.953, 9.231, 2.526], [9.948, 10.1, 2.502], [5.936, 3.749, 1.71], [1.12, 5.202, 8.141]], "Sn": [[2.817, 4.472, 8.93], [8.743, 6.217, 10.047], [0.953, 8.12, 9.704], [8.652, 9.766, 8.943]]}}, "structure_relaxed_by_dft": {"cubic_cell_side_angstrom": 10.834, "positions_angstrom": {"Ga": [[10.184, 10.535, 0.757], [0.888, 3.773, 3.59], [6.661, 2.257, 2.798], [10.723, 4.123, 9.128], [10.136, 10.196, 5.683], [3.363, 1.004, 7.959], [5.473, 9.478, 7.032], [8.292, 10.226, 3.33], [3.701, 7.672, 1.444], [6.79, 7.282, 2.033], [8.576, 2.145, 10.427]], "In": [[3.183, 10.543, 0.131], [5.213, 2.366, 0.19], [0.971, 2.468, 6.29], [8.81, 2.421, 4.998], [1.308, 9.69, 3.044], [3.082, 1.77, 3.248], [5.066, 10.153, 3.457], [0.231, 0.665, 8.683], [1.384, 2.125, 0.593], [7.297, 7.885, 5.332], [4.344, 3.258, 5.906], [6.835, 1.509, 7.969], [5.14, 6.033, 10.116], [2.247, 6.579, 4.314], [10.575, 6.551, 7.039], [8.555, 4.213, 1.691], [4.463, 6.443, 6.617], [2.256, 9.394, 6.408], [1.322, 5.688, 1.182], [4.577, 4.779, 2.954], [7.501, 4.851, 7.378], [6.235, 9.958, 0.565], [9.351, 5.615, 4.243]], "O": [[5.018, 6.823, 2.664], [2.862, 3.001, 7.542], [6.972, 5.658, 9.263], [10.365, 1.134, 5.346], [7.978, 3.871, 3.703], [0.751, 9.302, 4.975], [10.37, 1.41, 10.801], [2.309, 4.856, 2.859], [5.725, 0.805, 2.015], [6.906, 10.196, 7.954], [8.686, 9.378, 4.937], [3.068, 10.66, 3.97], [3.305, 7.85, 5.561], [7.706, 6.805, 3.613], [3.862, 5.273, 4.938], [10.041, 10.007, 7.481], [8.559, 6.287, 6.119], [3.834, 9.92, 7.714], [9.349, 4.028, 10.506], [5.861, 9.539, 5.207], [4.232, 9.438, 1.648], [5.93, 7.762, 0.316], [3.376, 6.049, 0.597], [9.051, 7.785, 8.835], [10.829, 2.623, 8.102], [8.773, 0.966, 8.908], [2.707, 8.521, 10.53], [8.29, 9.993, 0.069], [1.739, 0.548, 7.01], [8.144, 2.185, 1.431], [7.623, 1.03, 3.935], [2.006, 7.683, 2.488], [2.249, 1.007, 9.555], [0.322, 6.446, 5.042], [4.945, 1.492, 7.038], [10.52, 3.81, 5.046], [0.041, 6.654, 10.624], [1.384, 4.029, 10.451], [10.731, 9.708, 9.957], [3.701, 6.251, 8.558], [1.332, 10.652, 1.226], [2.354, 2.933, 4.847], [5.041, 0.34, 10.151], [5.528, 4.651, 6.892], [9.439, 5.251, 8.314], [6.868, 2.57, 9.75], [10.501, 4.922, 2.467], [1.028, 2.232, 2.628], [6.07, 7.677, 7.039], [1.123, 8.018, 7.7], [7.8, 2.886, 6.729], [4.396, 3.976, 9.955], [8.111, 6.194, 1.081], [4.955, 2.745, 3.906], [3.373, 1.853, 1.168], [6.929, 9.203, 2.517], [9.932, 10.044, 2.496], [5.96, 3.788, 1.691], [1.119, 5.198, 8.096]], "Sn": [[2.805, 4.47, 8.908], [8.734, 6.204, 10.017], [1.033, 8.091, 9.646], [8.628, 9.727, 8.909]]}}, "run_times": ["melt and quench on the learned potential PET-MAD-S 1.6 (102 atoms): 11,871 s on 4 vCPUs (AMD EPYC).", "r²SCAN response to a field in our DFT code, 4 runs (97 to 102 atoms): 27 to 35 s each on one H100."]}